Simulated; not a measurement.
{"formula": "HfGeO4", "space_group": "I4_1/a", "property": "a calculation that gave no result", "of": {"calculation": "a search for hops in a learned potential", "settings": {"ion": "Hf", "by": "interstitial"}}, "method": {"name": "a search for hops in a learned potential, for the crystal as relaxed in r²SCAN", "program": "UPET 0.3.1, and our DFT code"}, "notes": ["The remaining notes are on the crystal's structure and ground state.", "The gap in r²SCAN is typically 20 to 30% too narrow, by our tests."], "structure": {"origin_choice": 2, "cell": {"a": 4.854, "c": 10.52}, "sites": [["Hf", "4a", 0, 0.25, 0.125], ["Ge", "4b", 0, 0.25, 0.625], ["O", "16f", 0.1725, 0.0183, 0.2933]], "relaxed_in": "r²SCAN", "starting_structure": "a measured one from the Crystallography Open Database"}, "ground_state": {"method": "r²SCAN", "program": "our DFT code", "energy_above_hull_meV_per_atom": 0, "magnetic_order": "none"}, "notes_on_the_results": {"notes": ["No barrier is given for interstitial Hf, since the search in the learned potential failed to reach the saddle of a hop that may decide the barrier, and a second search, in PET-OMat, gave no sound path either. So DFT had no sound path to calculate. The search ran in the learned potential PET-MAD, in a supercell of 96 atoms that repeats every 9.7 Å, with the crystal's lattice held. The potential has no notion of charge. The interstitial is at (0.00, 0.25, 0.52), with 6 O at 1.93 to 2.24 Å, 2 more O at 2.54 Å and 3 Ge at 2.87 to 2.99 Å (1 atom of Ge has moved 1.8 Å). Halfway along, and roughly relaxed by the potential in the smaller cell, one hop whose saddle wasn't reached lies at 1.72 eV. The search broke down there, so that is no result. Its band had its highest image at 1.74 eV when given up, which is no result either. The search was then repeated with PET-OMat as the potential. As the potential relaxes them, without DFT, the hops that it followed to a saddle cross the crystal along a, or along a like direction in a separate row at 1.61 eV, which fails a check and may be far off. That figure doesn't count as a value. Halfway along, and roughly relaxed by the potential in the smaller cell, 2 hops whose saddles weren't reached lie at 0.02 eV (though its saddle is probably over 0.22) and 0.46 eV. The search broke down there, so that is no result. Their bands had their highest images at 89.53 eV and 23.68 eV when given up, which is no result either. Every barrier, place, length and energy here, but the perfect crystal's, comes from structures that the learned potential relaxed and DFT didn't. Fixed settings of the search for hops, unless a run says otherwise: BFGS relaxes the defect's forms to 0.015 eV/Å or for 150 steps, whichever comes first. A band starts with 5 to 9 images between its ends, and has springs of 1 eV/Å² and the improved tangent. FIRE moves it to 0.3 eV/Å or for 25 steps, and then, with its top image climbing and looser limits for the others, to 0.04 eV/Å or for 80 steps. A band that passes a resting place is split there. A top image that hasn't settled is then moved on its own, by BFGS. A hop is given up if its ends relax to other places, if over 0.12 eV/Å is left on its top image, or if an atom jumps over 2.2 Å between images. In a larger cell BFGS relaxes each form and saddle to 0.01 eV/Å or for 110 steps, with a saddle kept from moving along its band. Any band still running 120 minutes into the search is stopped, and so is any relaxation at 180 minutes. Within one search, any second potential only recalculates the energies, with no atom moved, and its figures aren't given here.", "The remaining notes are on the crystal's structure and ground state.", "An estimate puts this formula's other structure higher. It rests on a stored DFT result in VASP's r²SCAN+D4, shifted by a fit to the scale of our DFT code's r²SCAN. Only the shift depends on a structure that a learned potential relaxed."]}, "run_times": {"this_calculation": ["The learned potential PET-MAD, relaxations and nudged elastic bands for an interstitial's hops (97 atoms, minima and saddles relaxed again with 193 atoms): 11 min on 16 vCPUs (Intel Xeon).", "The learned potential PET-OMat, relaxations and nudged elastic bands for an interstitial's hops (97 atoms, at least 5 paths, minima and saddles relaxed again with 193 atoms): 68 min on 16 vCPUs (AMD EPYC).", "Together these used 21 vCPU-hours."]}}